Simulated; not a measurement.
{"formula": "W2MnFe3", "space_group": "P6_3/mmc", "property": "magnetocrystalline anisotropy and orbital moments", "method": {"name": "r²SCAN with spin–orbit coupling, in the projected form, by second variation, summed by tetrahedra, without the spins' canting", "program": "dft", "known_error": "On 20 ferromagnetic metals in our tests, given their measured structures and orders, it had the measured easy direction for 16 and the anisotropy constant within a factor of two for 10, but another order can reverse its sign. r²SCAN has no unique form for spins that can tilt. On 60 random magnets with small cells, in the DFT code but with smearing, older PAW data and coarser k-meshes, the spin–orbit part in its multicollinear form, which we trust less, differed from the projected form's by a median of 21%, and had the other sign for 6."}, "notes": ["In the calculated order, spins are parallel out to 2.27 Å, and opposed in all of the Fe–Mn pairs at 2.42 Å and in none of the Fe–Fe pairs at 2.44 Å. The real crystal's pattern can be another.", "With so heavy an element, second variation can be a third off a self-consistent result.", "The anisotropy is for 0 K, and includes the dipolar energy. We haven't tested the orbital moments against measurements.", "The remaining notes are on the crystal's structure and ground state.", "r²SCAN puts the magnetic metals Cr, Fe and Co too low in energy beside many of their compounds, so one that has been made can seem unstable, most of all where that element is among its competing phases.", "r²SCAN can give a metal moments that are too large, or that the real one lacks, and can choose the wrong order."], "structure": {"cell": {"a": 4.704, "c": 7.862}, "sites": [["W", "4f", "1/3", "2/3", 0.0684], ["Mn", "2a", 0, 0, 0], ["Fe", "6h", 0.8274, 0.6548, 0.25]], "relaxed_in": "r²SCAN", "starting_structure": "a calculated one from the Open Quantum Materials Database"}, "values": {"anisotropy_constant_MJ_per_m3": -18.2, "anisotropy_energy_meV_per_magnetic_atom": -2.1, "easy_plane_at_right_angles_to": "c", "direction_is_clear_of_the_k_point_error": true, "field_that_turns_it_out_of_the_plane_T": 140, "spin_magnetisation_T": 0.32, "orbital_moments_μB": {"spins along c": {"Mn": 0.028, "Fe": 0.06}, "spins along a": {"Mn": 0.01, "Fe": 0.092}}}, "ground_state": {"method": "r²SCAN", "program": "dft", "energy_above_hull_meV_per_atom": 137, "magnetic_order": "ferrimagnetic"}, "notes_on_the_results": {"notes": ["Spin–orbit coupling is added to the collinear state by second variation. In r²SCAN the spin moments within atomic spheres are Mn −2.99, Fe 1.75 μB. The magnetic atoms are taken to be those of Mn and Fe.", "The spins lie in the plane at right angles to c. Along c they cost 2.14 meV per magnetic atom more, so K = −18.19 MJ/m³, to within about 0.35 from the k-points and how they are summed.", "In meV per magnetic atom, the energy along a less that along c is made of −2.16 from spin–orbit coupling in second variation with smearing, +0.08 from removing the smearing and −0.06 from the dipolar fields between the atoms (without a sample's shape). Half the change in each element's spin–orbit energy is W −1.83, Mn −0.22, Fe −0.10. That splits what two elements cause together equally between them, and would add up to the first part if second order were exact.", "Orbital moments are means over a site's atoms, projected on orthogonalised (Löwdin) atomic orbitals, in second variation, and positive where parallel to the atom's spin.", "As a magnet it has no easy axis, and so no magnetic hardness.", "The dipolar part is summed over the spin density of the run without spin–orbit coupling. It leaves out each atom's field on itself, taking an atom to be all the points that lie nearest to it.", "In its projected form, r²SCAN sees the spin density only along the direction that is being tested, so a tilt of the spins away from that direction has no exchange field. Symmetry lets the spins cant when they lie along some of these directions. The projected form leaves out the energy of that canting, which can exceed the whole anisotropy, and reverse its sign.", "The finest k-mesh has 2,560 points. The directions' energies are summed on it by tetrahedra, which have no smearing but converge more slowly with the k-mesh. The density, the spin and orbital moments and the elements' shares have a Gaussian smearing of 0.1 eV. The PAW data and the cutoff, of 561 eV, are the defaults of the DFT code."]}, "run_times": {"this_property": ["r²SCAN single point (12 atoms, 320 k-points, spin-polarised): 19 s on 4 vCPUs (Intel Xeon).", "NumPy and SciPy, dipolar sum over the spin density: 5 s on 4 vCPUs (Intel Xeon).", "r²SCAN single point with force-theorem magnetic anisotropy, continued from the converged state (12 atoms, 320 k-points, 2,560-point k-mesh for the non-self-consistent bands, spin-polarised): 3.4 min on 4 vCPUs (Intel Xeon).", "Together these used 15 vCPU-minutes."]}}